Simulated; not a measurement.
{"formula": "Hf2Pt2Au", "space_group": "P4/mbm", "property": "Bader charges", "method": {"name": "r²SCAN, with Bader's analysis of the density", "program": "our DFT code", "known_error": "In our tests on over 100 crystals, our DFT code's and VASP's mean charges of an element differed by 0.01 e in the median, and by about 0.3 e at most, in perchlorates, where our DFT code's match a calculation with all the electrons."}, "notes": ["A Bader charge is not an oxidation state: in a salt it's usually smaller, and in an alloy it also counts how the atoms share the space.", "Our own script averages the atoms' charges, and gives any maximum of the density on a bond between two like atoms of a non-metal or metalloid to those atoms.", "Electrons between the atoms, as in an electride, count as an atom's unless the density has a maximum there.", "The values leave out spin–orbit coupling."], "structure": {"cell": {"a": 7.475, "c": 3.31}, "sites": [["Hf", "4g", 0.1681, 0.6681, 0], ["Pt", "4h", 0.3682, 0.8682, 0.5], ["Au", "2b", 0, 0, 0.5]], "relaxed_in": "r²SCAN", "starting_structure": "a calculated one from the Alexandria database"}, "values": {"mean_charges_e": {"Hf": 1.92, "Pt": -1.57, "Au": -0.71}, "mean_basin_volumes_Å3": {"Hf": 12.8, "Pt": 22.0, "Au": 22.9}}, "ground_state": {"method": "r²SCAN", "program": "our DFT code", "energy_above_hull_meV_per_atom": 100, "magnetic_order": "none"}, "run_times": {"this_property": ["Our DFT code, r²SCAN single point with Bader charges (10 atoms, 500 k-points): 42 s on 4 vCPUs (Intel Xeon)."]}}